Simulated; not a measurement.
{"formula": "CuB2O4", "space_group": "I-42d", "property": "the electronic and static permittivities, Born charges and optical vibrations at Γ", "method": {"name": "the dielectric response, starting from the crystal as relaxed in r²SCAN0", "program": "our DFT code", "run_in": "r²SCAN, with HSE06's ε∞", "as_run": ["A magnet's response isn't set up here in r²SCAN0, so the crystal was relaxed again in r²SCAN. Its cell is then 1.5% larger, and its gap on the k-mesh is 1.44 eV."], "in_general": "Perturbation theory gives the electronic permittivity and, except in most magnets, the Born charges. Where it can't take the ground state's functional, another stands in. Harmonic vibrations give the ions' part. Against measurements, r²SCAN's electronic permittivity was typically 5% off (HSE06's 2%), at worst 31% high or 66% low, and the top frequency 3%. Across 120 crystals, r²SCAN's static permittivity was typically 4% off below 20, and 21% above. Our DFT code gives the electrons' response and force constants. A repeat uses VASP. Our own scripts take slopes where runs give only forces or Berry phases, impose symmetry and sum rules, find the modes, and apply Gonze and Lee's formulas.", "caveats": ["Our DFT code calculated the vibrations at Γ and the Born charges in r²SCAN, from the forces and the Berry phases with atoms moved, for the relaxed crystal, in its magnetic order and averaged over that order's domains. Perturbation theory here doesn't take that functional with spin, so the electronic permittivity is HSE06's, on the same structure. In our tests HSE06's electronic permittivity was 5% below the measured one in MnO, and 7 to 25% below PBEsol+U's in four oxides."]}, "notes": ["A magnet's response isn't set up here in r²SCAN0, so the crystal was relaxed again in r²SCAN. Its cell is then 1.5% larger, and its gap on the k-mesh is 1.44 eV.", "Our DFT code calculated the vibrations at Γ and the Born charges in r²SCAN, from the forces and the Berry phases with atoms moved, for the relaxed crystal, in its magnetic order and averaged over that order's domains. Perturbation theory here doesn't take that functional with spin, so the electronic permittivity is HSE06's, on the same structure. In our tests HSE06's electronic permittivity was 5% below the measured one in MnO, and 7 to 25% below PBEsol+U's in four oxides."], "values": {"electronic_permittivity": "3.15 (in HSE06, on the structure from r²SCAN)", "static_permittivity": 5.9, "refractive_index": "1.774 (in HSE06, on the structure from r²SCAN)", "birefringence": "0.024 (in HSE06, on the structure from r²SCAN)", "lowest_optical_vibration_at_Γ_in_cm⁻¹": "110 (in r²SCAN)", "highest_vibration_at_Γ_without_the_longitudinal_shift_in_cm⁻¹": "1197 (in r²SCAN)", "highest_vibration_at_Γ_with_the_longitudinal_shift_in_cm⁻¹": 1223}, "structure": {"cell": {"a": 11.425, "c": 5.596}, "sites": [["Cu", "4a", 0, 0, 0], ["Cu", "8d", 0.4184, 0.25, 0.125], ["B", "8d", 0.9997, 0.25, 0.125], ["B", "16e", 0.1479, 0.6851, 0.447], ["O", "8d", 0.2528, 0.25, 0.125], ["O", "8d", 0.5839, 0.25, 0.125], ["O", "16e", 0.0692, 0.6587, 0.2457], ["O", "16e", 0.0742, 0.1881, 0.2977]], "relaxed_in": "r²SCAN0", "starting_structure": "a measured one from the Crystallography Open Database"}, "notes_on_the_results": {"notes": ["Electronic permittivity ε∞, with the ions held: 3.18 in the plane of a and b and 3.09 along c, with a mean of 3.15. Well below the gap and above the vibrations, the mean gives a refractive index of 1.774, and the birefringence is 0.024, with the lower index for a field along c.", "Born charges in e, as means over directions, with their range over an element's sites: Cu +1.91 to +1.93, B +2.47 to +2.50, O −1.77 to −1.65.", "Static permittivity, with the ions free and the cell held: 5.81 in the plane of a and b and 5.98 along c, with a mean of 5.87. Of the 2.72 that the ions add to the mean, 0.31 comes from the vibration at 986 cm⁻¹ (kinetic energy 79% B and 21% O), 0.29 from that at 928 cm⁻¹ (55% O and 45% B) and 0.28 from that at 302 cm⁻¹ (58% O and 35% Cu). The lowest vibration that adds 0.1 or more is at 210 cm⁻¹ (58% O, 30% Cu and 13% B), and adds 0.10. The polar vibrations' mean frequency, weighted by what each adds and taken over inverse squares, is 429 cm⁻¹.", "Optical vibrations at Γ, without the longitudinal shift, run from 110 to 1197 cm⁻¹, and number 123. The lowest one's kinetic energy is 73% Cu and 23% O, and the highest one's 79% B and 21% O. With the field that a long polar wave brings, the highest frequency in any direction is 1223 cm⁻¹, and that vibration's kinetic energy is 67% B and 33% O.", "For comparison, the crystal was relaxed again and calculated wholly in PBEsol, with a U of 7 eV on Cu. Its volume there is 0.3% larger. That gives a mean electronic permittivity of 3.83 and a static one of 6.55, with the lowest vibration at 106 cm⁻¹."]}, "run_times": {"this_calculation": ["Our DFT code, r²SCAN relaxation (42 atoms, 24 k-points, spin-polarised, 6 steps): 37 s on 16 vCPUs (Intel Xeon).", "Our DFT code, r²SCAN single point (42 atoms, 160 k-points, spin-polarised): 57 s on 16 vCPUs (Intel Xeon).", "Our DFT code, r²SCAN single point with band energies, 2 runs (42 atoms, 160 k-points, spin-polarised): 44 s (bands at 12 k-points) and 1.9 min (bands at 37 k-points) on 16 vCPUs.", "Our DFT code, r²SCAN finite-difference Γ-point phonons with their ground state (42 atoms, 81 k-points, spin-polarised): 48 min on 16 vCPUs (AMD EPYC).", "Our DFT code, r²SCAN single point with Berry-phase polarisation, 65 runs (42 atoms, 7×7×7 k-mesh, spin-polarised): 6.8 to 57 min each on 16 vCPUs, summing to 20 h.", "Our DFT code, HSE06 single point (42 atoms, 24 k-points, spin-polarised): 2.3 min on 16 vCPUs (Intel Xeon).", "Our DFT code, HSE06 DFPT permittivity and Born charges with their ground state (42 atoms, 24 k-points, spin-polarised): 18 min on 32 vCPUs (AMD EPYC).", "Our DFT code, PBEsol+U single point, 2 runs (42 atoms, 24 k-points, spin-polarised): 16 to 17 s each on 4 vCPUs (AMD EPYC).", "Our DFT code, PBEsol+U single point (42 atoms, 160 k-points, spin-polarised): 36 s on 16 vCPUs (AMD EPYC).", "Our DFT code, PBEsol+U search for the lowest filling of the orbitals (42 atoms, 3×3×3 k-mesh, spin-polarised, light settings): 28 s on 4 vCPUs (AMD EPYC).", "Our DFT code, PBEsol+U relaxation (42 atoms, 24 k-points, spin-polarised, 4 steps): 13 s on 16 vCPUs (AMD EPYC).", "Our DFT code, PBEsol+U single point with band energies, 2 runs (42 atoms, 160 k-points, spin-polarised): 69 s (bands at 37 k-points) and 1.8 min (bands at 12 k-points) on 16 vCPUs (Intel Xeon).", "Our DFT code, PBEsol+U DFPT Γ-point phonons, permittivity and Born charges with their ground state (42 atoms, 45 k-points, 96-point k-mesh for the field's response in a reduced basis, spin-polarised): 66 min on 16 vCPUs (AMD EPYC).", "Together these used 358 vCPU-hours."]}}